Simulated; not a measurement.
{"formula": "Cs3PaU2O9", "space_group": "P-3m1", "property": "relaxed structure and formation energy", "method": {"name": "r²SCAN", "program": "dft", "known_error": "On compounds of Pa to Cm in our tests, with or without rVV10, it missed over 50 measured formation enthalpies by 0.07 to 0.08 eV per atom and 147 volumes by 2.2% on average. Its competing phases and elements may have used any of our builds. Put on one zero, their energies agreed within 0.13 meV per atom in nine of ten, but about one magnetic run in fifty ended in another state."}, "notes": ["A learned potential took the relaxation's first steps, and DFT finished it. No distortion of lower symmetry was looked for, except any that an order of spins or orbitals brings, so the crystal may be unstable against one.", "The values with spin–orbit coupling rest on a further run, with no atom moved and the spins started along c. All the others leave it out. With Pa to Cm we haven't tested the coupling's effect on the formation energy against measurement, and it can differ much between functionals and between programs.", "The hull is built from a list of measured and predicted phases of these elements, in the same method. Most of those were relaxed by a learned potential and then loosely by DFT, which in a few left the potential's cell as it was.", "In our tests the cohesive energies of Th to Cm missed by up to 1 eV per atom.", "A label such as Cs1 counts that element's sites, in the structure's order.", "The formation energy is relative to bcc Cs, tetragonal Pa, α-U and O₂ molecules.", "Our list of phases has no other structure of this formula, so none was compared.", "Few compounds of Pa have been made, so a missing competing phase is likelier than usual.", "A partly filled 5f shell has several states in r²SCAN, and a calculation can end in one that is up to 0.1 eV per atom above the lowest, with another gap and another ranking of the magnetic orders.", "The moments on uranium are the spins alone, without the orbital moment, which opposes the spin and is usually as large or larger. The real moments on uranium, and their order, may be quite different, or they may vanish.", "Protactinium and uranium have no stable isotopes, so this crystal is radioactive.", "With spin–orbit coupling a gap in r²SCAN is usually too narrow, so it needn't be nearer the real one than the gap without.", "r²SCAN can choose the wrong magnetic order, or give one to a crystal that really has none."], "structure": {"cell": {"a": 6.223, "c": 7.622}, "sites": [["Cs", "1a", 0, 0, 0], ["Cs", "2d", "1/3", "2/3", 0.3327], ["Pa", "1b", 0, 0, 0.5], ["U", "2d", "1/3", "2/3", 0.8345], ["O", "3e", 0.5, 0, 0], ["O", "6i", 0.1676, 0.8324, 0.6679]], "relaxed_in": "r²SCAN", "before_relaxation": {"source": "a calculated one from the Alexandria database", "space_group": "P-3m1", "cell": {"a": 6.26, "c": 7.667}, "sites": [["Cs", "1a", 0, 0, 0], ["Cs", "2d", "1/3", "2/3", 0.3328], ["Pa", "1b", 0, 0, 0.5], ["U", "2d", "1/3", "2/3", 0.8345], ["O", "3e", 0.5, 0, 0], ["O", "6i", 0.1676, 0.8324, 0.6679]]}}, "values": {"formation_energy_eV_per_atom": -3.17, "energy_above_hull_meV_per_atom": 2, "cohesive_energy_eV_per_atom": 6.16, "band_gap_eV": 1.7, "gap_is_direct": false, "least_direct_gap_eV": 1.73, "density_g_per_cm3": 8.12, "volume_Å3_per_atom": 17.04, "magnetic_order": "antiferromagnetic", "kind_of_order_is_decided_in_this_method": true, "net_moment_μB_per_formula_unit": 0.0, "formation_energy_with_spin_orbit_eV_per_atom": -3.193, "band_gap_with_spin_orbit_eV": 1.27, "dimensions_of_bonding": 3, "is_polar": false, "nearest_neighbours_Å": {"U–O": 2.19, "Pa–O": 2.21, "Cs–O": 3.11}, "neighbours": {"Cs1": "12 O at 3.11 Å [CsO₁₂ cuboctahedron]", "Cs2": "12 O (9 at 3.11 and 3 at 3.12 Å) [CsO₁₂ cuboctahedron]", "Pa": "6 O at 2.21 Å [PaO₆ octahedron]", "U": "6 O (3 at 2.19 and 3 at 2.20 Å) [UO₆ octahedron]", "O1": "2 U at 2.20 Å (180° apart) and 4 Cs at 3.11 Å", "O2": "1 U at 2.19 Å, 1 Pa at 2.21 Å and 4 Cs (3 at 3.11 and 1 at 3.12 Å)"}, "shortest_distances_of_other_pairs_Å": {"Cs–U": 3.8, "Cs–Pa": 3.81}, "lowest_mixture_of_other_formulas": [{"formula": "CsUO3", "space_group": "Pm-3m", "share_of_atoms": 0.667, "formation_energy_eV_per_atom": -3.106, "structure_is_from": "the Materials Project"}, {"formula": "CsPaO3", "space_group": "Fd-3m", "share_of_atoms": 0.333, "formation_energy_eV_per_atom": -3.303, "structure_is_from": "our own calculations"}], "energy_above_that_mixture_meV_per_atom": 2}, "notes_on_the_results": {"notes": ["Through its 6 O, Pa shares corners with 6 U. Through its 6 O, U shares corners with 3 Pa and 3 U (U–O–U 180°). That count leaves out Cs.", "The band gap is indirect, from K to A. The least direct gap lies at A. r²SCAN puts the filled 5f levels of uranium too high and the empty ones too low, so the real gap may be much wider than r²SCAN's, as it was by 1.5 to 2 eV in our tests of three dioxides."]}, "run_times": {"relaxation_and_ground_state": ["The learned potential PET-OMat, first guess at the structure, which DFT may not use (15 atoms): 9 s on 4 vCPUs (AMD EPYC).", "r²SCAN single point, 9 runs: from 4 s (15 atoms, 36 k-points, light settings) to 58 s (15 atoms, 144 k-points, spin-polarised) on 4 vCPUs, summing to 3.0 min.", "r²SCAN single point, 4 runs (30 atoms, spin-polarised, light settings): from 7 s (18 k-points) to 22 s (32 k-points) on 16 vCPUs, summing to 51 s.", "r²SCAN relaxation (15 atoms, 36 k-points, spin-polarised, 6 steps): 41 s on 16 vCPUs (Intel Xeon).", "r²SCAN single point with band energies, 2 runs (15 atoms, 144 k-points, spin-polarised): 14 s (bands at 39 k-points) and 24 s (bands at 7 k-points) on 16 vCPUs.", "r²SCAN single point with band energies (15 atoms, 36 k-points, bands at 9 k-points, spin-polarised): 14 s on 4 vCPUs (AMD EPYC).", "r²SCAN+SOC single point with band energies, 2 runs (15 atoms, 36 k-points): 23 s (bands at 9 k-points) and 35 s (with a search for the band edges over many further k-points) on 16 vCPUs (Intel Xeon).", "Together these used 64 vCPU-minutes."]}}